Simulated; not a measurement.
{"material": "amorphous Ti₅₄Nb₂₈Ta₁₈ oxide", "family": "optical oxide films and glasses", "design": {"base": "Ti", "second": "Ta", "second_percent": 18, "third": "Nb", "third_percent": 28, "fourth": null, "fourth_percent": 0}, "nominal_atomic_percent": {"Nb": 8.67, "O": 69.04, "Ta": 5.57, "Ti": 16.72}, "method": "The learned potential PET-MAD-S 1.6 cooled 6 melts of about 98 atoms (starting temperature 3500 to 3900 K) at 77 to 85 K/ps, with its pressure corrected to DFT's, to 45% of their starting temperature, and then to 300 K in a few ps. r²SCAN+rVV10 then relaxed each glass's atoms and volume at 0 K. Springs kept the hot anions from pairing. So fast a quench leaves more disorder than a real glass has, and the composition may really crystallise or unmix. VASP then calculated the cells in r²SCAN+rVV10 at one k-point, without spin. A cell counts as relaxed if no force is over 0.15 eV/Å. A learned potential proposes how the ions follow a strain or a field, and directions in which it slides are pinned. That can leave one cell's modulus a fifth too high. The moduli are Voigt's averages, an upper bound. Neighbours are counted within 1.32 times the cation's usual distance to its three nearest anions, and their means are over the cations. The mean bond length averages each kind of bond's median. The formation energy is from the elements' crystals and molecules, whose runs had their own cutoff and k-meshes, with no correction. The electrons' responses are plain r²SCAN's. The spectrum is of independent electrons on a finer mesh, with the empty bands raised by HSE06's shift. Tauc's line is fitted where α is 30,000 to 200,000 per cm, and no gap is given where it ends well below the cells' lowest transitions. The index is at 633 nm, from ε∞ in a finite field, with that spectrum's dispersion.", "check_against_measurements": {"summary": "Against measurements on dense films and bulk glasses of oxides and oxynitrides, this method's mean error, and its root-mean-square error in a change, were: density 1% low and 5% (45 cases); Young's modulus 18% low and 21% (29 cases); index 1% high and 3% (34 cases); dielectric constant κ 3% low and 37% (76 cases); Tauc gap 13% low and 23% (31 cases, and 1 with no value). Over amorphous materials of all sorts, they were 1% high and 2% for 50 bond lengths, and 1% high and 13% for 53 coordination numbers. No formation energy or thermal conductivity was compared.", "properties": {"density": {"bar": "met", "least_change_taken_as_resolved": "12%"}, "Young's modulus": {"bar": "missed, with an error in a change of 21% (23% among films), against a bar of 11% and 64% for predicting no change", "least_change_taken_as_resolved": "26%"}, "refractive index": {"bar": "missed, with an error in a change of 4.1% among films, against a bar of 3.5% and 19% for predicting no change", "least_change_taken_as_resolved": "7%"}, "dielectric constant κ": {"bar": "missed, with an error in a change of 37% (45% among films), against a bar of 15% and 90% for predicting no change", "least_change_taken_as_resolved": "57%"}, "Tauc gap": {"bar": "missed, with an error in a change of 23%, against a bar of 9% and 39% for predicting no change", "least_change_taken_as_resolved": "26%"}, "mean bond length": {"bar": "missed, with an error in a change of 2.7% among films, against a bar of 2% and 22% for predicting no change", "least_change_taken_as_resolved": "4%"}, "mean coordination number": {"bar": "missed, with an error in a change of 13% (15% among films), against a bar of 10% and 69% for predicting no change", "least_change_taken_as_resolved": "17%"}}}, "density_g_per_cm3": {"mean": 4.947, "standard_error": 0.038, "cells": 6}, "youngs_modulus_gpa": {"mean": 105.242, "standard_error": 5.291, "cells": 6}, "refractive_index": {"mean": 2.302, "standard_error": 0.011, "cells": 4}, "static_dielectric_constant": {"mean": 28.177, "standard_error": 0.936, "cells": 4}, "tauc_gap_ev": {"mean": 4.131, "standard_error": 0.037, "cells": 4}, "mean_coordination": {"mean": 5.667, "standard_error": 0.067, "cells": 6}, "mean_bond_length_angstrom": {"mean": 1.943, "standard_error": 0.006, "cells": 6}, "formation_energy_ev_per_atom": {"mean": -3.108, "standard_error": 0.004, "cells": 6}, "reuss_lower_bound_on_youngs_modulus_gpa": 94.084, "neighbours": {"Nb": {"O": {"number": 5.843, "median_distance_angstrom": 1.961}}, "O": {"Nb": {"number": 0.73, "median_distance_angstrom": 1.961}, "Ta": {"number": 0.475, "median_distance_angstrom": 1.973}, "Ti": {"number": 1.336, "median_distance_angstrom": 1.922}}, "Ta": {"O": {"number": 5.879, "median_distance_angstrom": 1.973}}, "Ti": {"O": {"number": 5.505, "median_distance_angstrom": 1.922}}}, "spectrum": {"note": "Near and below the gap it includes the defect states that so fast a quench leaves.", "photon_energy_ev": [3.1, 3.6, 4.1, 4.6, 5.1, 5.6, 6.1, 6.6, 7.1], "epsilon_2": [0.0, 0.0, 0.017, 1.102, 4.048, 6.195, 6.675, 6.474, 5.991]}, "notes_on_the_results": {"remarks": ["HSE06's highest filled and lowest empty levels at Γ, which may be a defect's, lie 4.19, 4.20, 4.19, 4.13 eV apart in the cells. It puts the six levels on each side of the gap 1.14 eV further apart, on average, than r²SCAN does.", "Tauc's line is fitted to the cells' mean r²SCAN spectrum of independent electrons, raised by that much, where α is 30,000 to 200,000 cm⁻¹. α first reaches 10,000 cm⁻¹ at 4.30 eV and 100,000 cm⁻¹ at 4.65 eV.", "The cells' own indices are 2.329, 2.298, 2.304, 2.277, and those cells' mean density is 4.898 g/cm³."]}, "run_times": ["melt and quench on the learned potential PET-MAD-S 1.6 (with VASP's single points, to correct its pressure), 6 runs (97 to 100 atoms): 4,938 to 10,208 s each on 4 vCPUs (AMD EPYC, Intel Xeon).", "r²SCAN+rVV10 relaxation in VASP, 6 runs (97 to 100 atoms): 317 to 8,327 s each on 16 vCPUs (AMD EPYC, Intel Xeon).", "r²SCAN response to a field in VASP, 4 runs (97 to 100 atoms): 1,441 to 2,931 s each on 16 vCPUs (AMD EPYC, Intel Xeon).", "r²SCAN+rVV10 force constants in VASP, 4 runs (97 to 100 atoms): 830 to 1,183 s each on 16 vCPUs (AMD EPYC, Intel Xeon).", "r²SCAN+rVV10 elastic constants in VASP, 6 runs (97 to 100 atoms): 899 to 2,507 s each on 16 vCPUs (AMD EPYC, Intel Xeon).", "HSE06 levels in VASP, 4 runs (97 to 100 atoms): 262 to 595 s each on 16 vCPUs (AMD EPYC, Intel Xeon).", "r²SCAN optical spectrum in VASP, 4 runs (97 to 100 atoms): 506 to 1,056 s each on 16 vCPUs (AMD EPYC, Intel Xeon)."]}